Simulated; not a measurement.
{"formula": "Ag5BiSe4", "space_group": "C2/m", "property": "band gap under pressure", "method": {"name": "r²SCAN, from cells of slightly less and more volume with the shape and atoms relaxed, at 0 K", "program": "dft", "known_error": "In our tests of r²SCAN on nine mostly stiff crystals without moments, the gap's dE/d ln V was on average 1.0 eV from the measured one and its dE/dP 7 meV per GPa, though a soft crystal's error per GPa can be many times that."}, "notes": ["The remaining notes are on the crystal's structure and ground state.", "r²SCAN puts Cu's and Ag's filled d levels too high, so such a compound's gap is typically 0.6 to 1.1 eV too narrow, and can close."], "caution": "Some of these results are doubtful; see the notes after them.", "structure": {"cell": {"a": 17.006, "b": 4.129, "c": 6.738, "beta": 103.32}, "sites": [["Ag", "2a", 0, 0, 0], ["Ag", "4i", 0.2994, 0, 0.8286], ["Ag", "4i", 0.3055, 0, 0.3998], ["Bi", "2c", 0, 0, 0.5], ["Se", "4i", 0.1494, 0, 0.8349], ["Se", "4i", 0.4367, 0, 0.7331]], "relaxed_in": "r²SCAN", "starting_structure": "a calculated one from the Alexandria database"}, "values": {"gap_slope_with_pressure_meV_per_GPa": null, "gap_slope_with_log_volume_eV": null, "least_direct_gap_slope_with_log_volume_eV": null, "hydrostatic_bulk_modulus_GPa": 38.3}, "ground_state": {"method": "r²SCAN", "program": "dft", "energy_above_hull_meV_per_atom": 68, "band_gap_eV": 0.1, "band_gap_with_spin_orbit_eV": 0.0, "magnetic_order": "none"}, "notes_on_the_results": {"notes": ["With 1% less and more volume (steps of 0.01 in ln V), and the shape and atoms relaxed, the pressure changes by +0.44 and −0.32 GPa, which is a bulk modulus of 38.3 GPa. Each 1% of volume changes a by −0.06%, b by 0.68% and c by 0.27%, and the angles too.", "The r²SCAN gap falls under 0.05 eV, which counts as none, when squeezed, so no slope is given. From the squeezed cell to the stretched one, the conduction bands begin 0.026, 0.099 and 0.187 eV above the top of the valence bands.", "In this method a strain lowers the structure's energy, so it is mechanically unstable, and these results are for it with its symmetry kept.", "Spin–orbit coupling closes the gap in r²SCAN, so these values, which leave it out, may be far off.", "The remaining notes are on the crystal's structure and ground state.", "The crystal's relaxation moved far from the starting structure."]}, "run_times": {"this_property": ["r²SCAN relaxation in a fixed cell, 9 runs (10 atoms, 200 k-points): from 17 s (2 steps) to 48 s (5 steps) on 16 vCPUs (Intel Xeon), summing to 4.2 min.", "r²SCAN single point with band energies, 3 runs (10 atoms, 135 k-points, bands at 176 k-points): 16 to 20 s each on 16 vCPUs (Intel Xeon), summing to 54 s.", "Together these used 82 vCPU-minutes."]}}